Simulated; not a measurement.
{"formula": "Y2V2O7", "space_group": "Fd-3m", "property": "dielectric response", "method": {"name": "PBEsol+U (U = 2.4 eV on V) perturbation theory, at 0 K, in its magnetic order", "program": "dft", "known_error": "In our tests of PBEsol on magnetic insulators, nearly all with a U, the electronic permittivity was typically 17% above the measured one (17 crystals, whose mean errors ran from 5 to 40%), and the static one typically 15% off, mostly too high, and at worst by about 43% (19, many measured at room temperature)."}, "notes": ["The indices and the reflectance, at normal incidence, hold well below the gap and above the vibrations, and the polarisability is by Clausius and Mossotti's relation.", "Tensors have x along a and y in the plane of a and b, and a Born tensor is that of the atom at its site's listed position, with a row for each direction of the field. An element's sites are numbered in the structure's order.", "The listed frequencies are harmonic, at Γ and transverse, with each degenerate set given once. Stability away from Γ wasn't calculated.", "The remaining notes are on the crystal's structure and ground state.", "r²SCAN+U can choose the wrong magnetic order, or give one to a crystal that really has none.", "A U can give moments to a compound with one d electron that really has none, as it does the metal SrVO₃, and VO₂, whose ions really pair."], "caution": "Some of these results are doubtful; see the notes after them.", "values": {"static_permittivity": 80.6, "electronic_permittivity": 7.05, "ionic_permittivity": 73.5, "refractive_index": 2.65, "principal_refractive_indices": [2.654, 2.654, 2.654], "birefringence": 0.0, "reflectance_below_the_gap": 0.205, "electronic_polarisability_Å3_per_formula_unit": 19.7, "static_permittivity_tensor": [[80.6, 0, 0], [0, 80.6, 0], [0, 0, 80.6]], "electronic_permittivity_tensor": [[7.05, 0, 0], [0, 7.05, 0], [0, 0, 7.05]], "born_charges_e": [{"site": "Y", "mean": 3.92, "tensor": [[3.92, 0.06, 0.06], [0.06, 3.92, 0.06], [0.06, 0.06, 3.92]]}, {"site": "V", "mean": 6.52, "tensor": [[6.52, -0.18, -0.18], [-0.18, 6.52, -0.18], [-0.18, -0.18, 6.52]]}, {"site": "O1", "mean": -2.69}, {"site": "O2", "mean": -3.03, "tensor": [[-2.2, 0, 0], [0, -3.45, -1.46], [0, -1.46, -3.45]]}], "infrared_active_frequencies_cm-1": [99, 160, 187, 308, 362, 461, 535], "permittivity_that_each_adds": [18.4, 41.5, 4.16, 2.08, 6.8, 0.17, 0.38], "other_optical_frequencies_cm-1": [60, 109, 122, 233, 233, 282, 302, 311, 318, 389, 402, 431, 435, 480, 508, 579, 585, 736], "highest_polar_longitudinal_frequency_cm-1": 684}, "structure": {"origin_choice": 2, "cell": {"a": 10.002}, "sites": [["Y", "16c", 0, 0, 0], ["V", "16d", 0.5, 0.5, 0.5], ["O", "8a", 0.125, 0.125, 0.125], ["O", "48f", 0.4201, 0.125, 0.125]], "relaxed_in": "r²SCAN+U (U = 1 eV on V)", "starting_structure": "a calculated one from the Materials Project"}, "ground_state": {"method": "r²SCAN+U", "program": "dft", "energy_above_hull_meV_per_atom": 40, "magnetic_order": "ferromagnetic"}, "notes_on_the_results": {"notes": ["Perturbation theory here doesn't take r²SCAN+U with spin, so the crystal was relaxed again in PBEsol+U, with a U of 2.4 eV on V. These results are for that crystal, and the structure that is given is the one from which it began. The new cell is 1.2% smaller, and its gap on the k-mesh is 0.62 eV.", "Of the 73.5 that the ions add to the mean permittivity, 41.5 comes from the vibration at 160 cm⁻¹ (kinetic energy 51% O and 44% Y), 18.4 from that at 99 cm⁻¹ (67% V and 28% Y) and 6.80 from that at 362 cm⁻¹ (53% V and 43% O). The polar vibrations' mean frequency, weighted by what each adds and taken over inverse squares, is 141 cm⁻¹.", "The lowest optical vibration's kinetic energy is 99% Y, and the highest one's 100% O.", "With so narrow a gap the electronic permittivity can be far off.", "The structure's symmetry forbids piezoelectricity.", "The remaining notes are on the crystal's structure and ground state.", "Learned potentials relaxed some other structures of this formula and put them higher, and DFT didn't calculate them, so one may still be lower."]}, "run_times": {"this_property": ["PBEsol+U single point, 5 runs (22 atoms, spin-polarised): from 3 s (3×3×3 k-mesh, light settings) to 11 s (6×6×6 k-mesh) on 4 vCPUs (AMD EPYC), summing to 31 s.", "PBEsol+U single point (22 atoms, 4×4×4 k-mesh, spin-polarised): 22 s on 16 vCPUs (AMD EPYC).", "PBEsol+U search for the lowest filling of the orbitals, 2 runs (22 atoms, 2×2×2 k-mesh, spin-polarised, light settings): 2 to 12 s each on 4 vCPUs (AMD EPYC).", "PBEsol+U relaxation (22 atoms, 4×4×4 k-mesh, spin-polarised, 5 steps): 24 s on 4 vCPUs (AMD EPYC).", "PBEsol+U single point with band energies (22 atoms, 6×6×6 k-mesh, bands at 30 k-points, spin-polarised): 16 s on 16 vCPUs (Intel Xeon).", "PBEsol+U single point with band energies (22 atoms, 6×6×6 k-mesh, bands at 12 k-points, spin-polarised): 14 s on 4 vCPUs (AMD EPYC).", "PBEsol+U DFPT Γ-point phonons, permittivity and Born charges with their ground state (22 atoms, 5×5×5 k-mesh, 6×6×6 k-mesh for the field's response in a reduced basis, spin-polarised): 3.7 min on 16 vCPUs (AMD EPYC).", "Together these used 74 vCPU-minutes."]}}